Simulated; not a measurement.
{"formula": "Rh5Zn4Si", "space_group": "P4/mmm", "property": "plasma frequency and Fermi velocity", "method": {"name": "r²SCAN", "program": "The DFT code and BoltzTraP2 26.3.1", "known_error": "In our tests on 28 metals, its plasma frequencies missed the measured ones by 13% in the median and were mostly too high, most of all in the magnets Fe and FeSn, at 1.7 and 2.6 times the measured."}, "notes": ["BoltzTraP2 interpolated the bands from 390 irreducible k-points. The sums over the Fermi surface are at 300 K, without spin–orbit coupling. The plasma frequency is Drude's, unscreened. All electrons are taken to have one mean free path λ, which isn't calculated. Correlations that make electrons heavier are left out."], "structure": {"cell": {"a": 2.955, "c": 15.019}, "sites": [["Rh", "1a", 0, 0, 0], ["Rh", "2g", 0, 0, 0.2012], ["Rh", "2g", 0, 0, 0.4086], ["Zn", "2h", 0.5, 0.5, 0.1002], ["Zn", "2h", 0.5, 0.5, 0.298], ["Si", "1d", 0.5, 0.5, 0.5]], "relaxed_in": "r²SCAN", "starting_structure": "a calculated one from the Alexandria database"}, "values": {"plasma_frequency_eV": 5.15, "rms_fermi_velocity_1e5_m_per_s": 6.7, "resistivity_times_mean_free_path_1e-16_ohm_m2": 12.8, "lowest_plasma_frequency_eV": 3.73, "highest_plasma_frequency_eV": 5.73, "resistivity_times_mean_free_path_along_best_axis_1e-16_ohm_m2": 10.3, "resistivity_times_mean_free_path_along_worst_axis_1e-16_ohm_m2": 25.1}, "ground_state": {"method": "r²SCAN", "program": "dft", "energy_above_hull_meV_per_atom": 49, "magnetic_order": "none"}, "notes_on_the_results": {"notes": ["The plasma frequency is 5.73 eV in the ab plane and 3.73 along c, with a root mean square of 5.15. On their own k-mesh, these sums have 0.30 states per eV and atom at the Fermi level.", "The resistivity times λ is 10.3 × 10⁻¹⁶ Ω m² in the ab plane and 25.1 along c, with a harmonic mean of 12.8."]}, "run_times": {"this_property": ["r²SCAN single point with band energies (10 atoms, 507 k-points, bands at 77 k-points): 19 s on 4 vCPUs (AMD EPYC).", "r²SCAN single point with band energies, 4 runs (10 atoms, 507 k-points): from 10 s (bands at 156 k-points) to 18 s (bands at 320 k-points) on 16 vCPUs (AMD EPYC), summing to 56 s.", "BoltzTraP2, band interpolation and Boltzmann transport, 3 runs (10 atoms, 12 bands): from 7 s (77 irreducible k-points) to 7 s (390 irreducible k-points) on 4 vCPUs (AMD EPYC), summing to 21 s.", "Together these used 18 vCPU-minutes."]}}